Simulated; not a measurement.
{"formula": "Ag2HgGeSe3S", "space_group": "Cm", "property": "phonon spectrum", "method": {"name": "harmonic phonons by finite displacements in r²SCAN+rVV10", "program": "Our DFT code for the forces and phonopy 4.13 for the interpolation, with our own scripts for the force constants and sums", "known_error": "In our tests of r²SCAN, 11 of 136 crystals with a measured structure had an imaginary mode, and in 7 crystals whose lowest mode was at 20i to 73i cm⁻¹, VASP's lay within 9 cm⁻¹ of it."}, "notes": ["The force constants are from frozen waves at 6 distinct wavevectors, on a superlattice that is at least 11 Å across.", "The zone's boundary is listed only where a wave doubles the cell.", "The dispersion's lines are in the reciprocal axes of the conventional cell, and run from Γ up to the wave that doubles the primitive cell. A point with * is interpolated, which is least sure for the lowest branches, and can make a real mode imaginary. Without the LO–TO splitting, its longitudinal modes may be too low at ζ = 0, and any interpolated point is less sure.", "A negative frequency is an imaginary one.", "Wavevectors q are in the reciprocal axes of the conventional cell. After ≡ comes the shortest equivalent one.", "The values leave out spin–orbit coupling.", "The remaining notes are on the crystal's structure and ground state.", "r²SCAN+rVV10 puts Cu's and Ag's filled d levels too high, so such a compound's gap is typically 0.6 to 1.1 eV too narrow, and can close."], "caution": "Some of these results are doubtful; see the notes after them.", "values": {"has_imaginary_modes": true, "most_imaginary_frequency_cm-1": -12, "most_imaginary_at": "q = (0, 0, 1/2)", "highest_frequency_cm-1": 373, "optical_frequencies_at_gamma_cm-1": [8, 27, 37, 41, 56, 59, 103, 104, 115, 150, 159, 160, 164, 171, 174, 215, 245, 249, 251, 257, 366], "frequencies_at_zone_boundary_cm-1": {"q = (0, 0, 1/2)": [-12, 19, 24, 26, 33, 36, 53, 56, 83, 97, 115, 116, 153, 155, 158, 160, 171, 175, 218, 241, 245, 257, 269, 370], "q = (1/2, 1/2, 0)": [-1, 21, 26, 31, 36, 50, 56, 61, 76, 105, 110, 116, 144, 154, 160, 164, 168, 181, 215, 241, 247, 256, 271, 369], "q = (1/2, 1/2, 1/2)": [6, 24, 30, 32, 38, 46, 54, 61, 83, 105, 111, 114, 145, 149, 158, 163, 173, 180, 213, 244, 247, 256, 263, 373], "q = (1, 0, 0) ≡ (0, 1, 0)": [16, 23, 25, 29, 31, 39, 48, 61, 77, 105, 112, 119, 140, 155, 156, 160, 167, 183, 221, 243, 245, 257, 264, 371], "q = (1, 0, 1/2)": [16, 24, 25, 28, 31, 44, 46, 54, 82, 104, 115, 121, 143, 151, 153, 164, 166, 182, 215, 246, 249, 260, 260, 372]}, "dispersion_cm-1": {"(ζ, 0, 0)": {"ζ = 0": [0, 0, 0, 8, 27, 37, 41, 56, 59, 103, 104, 115, 150, 159, 160, 164, 171, 174, 215, 245, 249, 251, 257, 366], "ζ = 1/4*": [-5, 15, 16, 29, 32, 35, 46, 58, 59, 103, 106, 114, 151, 158, 160, 163, 169, 175, 214, 246, 248, 253, 262, 366], "ζ = 5/12*": [-8, 19, 22, 30, 32, 43, 53, 59, 66, 102, 109, 114, 150, 158, 159, 163, 166, 176, 214, 246, 247, 255, 266, 367], "ζ = 1/2*": [-6, 17, 24, 30, 31, 45, 55, 59, 71, 102, 110, 114, 149, 158, 158, 163, 164, 177, 215, 246, 246, 256, 267, 367], "ζ = 3/4*": [11, 21, 25, 29, 30, 45, 52, 60, 77, 107, 108, 117, 143, 156, 158, 161, 165, 181, 219, 244, 245, 257, 266, 370], "ζ = 1": [16, 23, 25, 29, 31, 39, 48, 61, 77, 105, 112, 119, 140, 155, 156, 160, 167, 183, 221, 243, 245, 257, 264, 371]}, "(0, ζ, 0)": {"ζ = 0": [0, 0, 0, 8, 27, 37, 41, 56, 59, 103, 104, 115, 150, 159, 160, 164, 171, 174, 215, 245, 249, 251, 257, 366], "ζ = 1/6*": [-2, 9, 17, 21, 29, 38, 41, 54, 62, 101, 107, 115, 150, 157, 160, 164, 171, 177, 215, 244, 248, 253, 257, 367], "ζ = 1/4*": [3, 13, 22, 25, 31, 40, 44, 54, 64, 100, 108, 115, 149, 156, 160, 164, 171, 179, 215, 243, 248, 254, 258, 367], "ζ = 1/2*": [11, 22, 29, 29, 33, 44, 50, 64, 69, 98, 109, 118, 147, 150, 158, 164, 170, 184, 216, 242, 248, 256, 261, 370], "ζ = 3/4*": [18, 22, 28, 32, 33, 42, 48, 63, 75, 102, 111, 119, 143, 152, 157, 162, 169, 184, 220, 242, 247, 257, 262, 371], "ζ = 1": [16, 23, 25, 29, 31, 39, 48, 61, 77, 105, 112, 119, 140, 155, 156, 160, 167, 183, 221, 243, 245, 257, 264, 371]}, "(0, 0, ζ)": {"ζ = 0": [0, 0, 0, 8, 27, 37, 41, 56, 59, 103, 104, 115, 150, 159, 160, 164, 171, 174, 215, 245, 249, 251, 257, 366], "ζ = 1/8*": [7, 9, 13, 19, 30, 35, 43, 56, 58, 104, 105, 115, 151, 159, 160, 163, 172, 173, 215, 244, 248, 252, 259, 367], "ζ = 1/4*": [9, 17, 18, 24, 31, 35, 53, 56, 59, 103, 109, 115, 152, 158, 159, 162, 172, 173, 216, 243, 247, 254, 263, 368], "ζ = 3/8*": [-6, 19, 22, 26, 31, 36, 54, 55, 74, 100, 114, 115, 152, 156, 158, 160, 171, 174, 217, 242, 246, 256, 267, 370], "ζ = 1/2": [-12, 19, 24, 26, 33, 36, 53, 56, 83, 97, 115, 116, 153, 155, 158, 160, 171, 175, 218, 241, 245, 257, 269, 370]}}, "density_of_states": {"bin_width_cm-1": 20, "percent_of_modes": [5, 16, 10, 5, 1, 12, 1, 12, 11, 2, 4, 0, 13, 4, 0, 0, 0, 0, 4], "percent_imaginary": 0.8}, "mean_frequency_cm-1": null, "zero_point_energy_meV_per_atom": null, "vibrational_entropy_J_per_K_mol_atoms": null, "isochoric_heat_capacity_J_per_K_mol_atoms": null}, "structure": {"cell": {"a": 8.222, "b": 8.218, "c": 7.162, "beta": 124.41}, "sites": [["Ag", "4b", 0, 0.2248, 0], ["Hg", "2a", 0.5645, 0, 0.491], ["Ge", "2a", 1.0341, 0, 0.4804], ["Se", "2a", 0.6822, 0, 0.2178], ["Se", "4b", 0.1244, 0.2282, 0.7251], ["S", "2a", 0.1595, 0, 0.2761]], "relaxed_in": "r²SCAN+rVV10", "starting_structure": "a calculated one from the Open Quantum Materials Database"}, "ground_state": {"method": "r²SCAN+rVV10", "program": "our DFT code", "energy_above_hull_meV_per_atom": 24, "magnetic_order": "none"}, "notes_on_the_results": {"notes": ["No Born charges could be had, so the LO–TO splitting is left out near Γ, and the top of each band of modes may be too low. So may the highest frequency, and any gap between the bands may be too wide or not be real.", "There are imaginary modes at 2 of the 6 wavevectors that were calculated. The lowest calculated mode is 12i cm⁻¹ at q = (0, 0, 1/2). It has 75% of its kinetic energy on Ag and 24% on Se. Ag moves furthest. So the crystal would probably distort at 0 K, unless zero-point motion prevents it. Heat can make such a structure stable, which harmonic phonons can't show.", "The sums over the modes don't count as values, since they need every mode to be real. With every imaginary mode, which is 0.8% of all, taken as a real one of the same size, the sums over the zone give a mean frequency of 135 cm⁻¹, a zero-point energy of 25.2 meV per atom, and at 298 K an entropy of 44.9 and a heat capacity of 23.7 J/(K·mol of atoms). The lowest gap in the spectrum runs from 85 to 97 cm⁻¹.", "The remaining notes are on the crystal's structure and ground state.", "The crystal's relaxation moved far from the starting structure."]}, "run_times": {"this_property": ["Our DFT code, r²SCAN+rVV10 single point, 121 runs: from 16 s (8 atoms, 256 k-points) to 64 s (16 atoms, 128 k-points) on 16 vCPUs (AMD EPYC), summing to 71 min.", "phonopy, phonon spectrum and thermal properties from given force constants (8 atoms): 2 s on 4 vCPUs (AMD EPYC).", "phonopy, phonon density of states from given force constants (8 atoms): 2 s on 4 vCPUs (AMD EPYC).", "phonopy, phonon dispersion from given force constants (8 atoms): 1 s on 4 vCPUs (AMD EPYC).", "Together these used 19 vCPU-hours."]}}